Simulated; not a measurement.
{"formula": "ZnWO4", "space_group": "P2/c", "property": "the elastic constants, and the bulk, shear and Young's moduli, in a hybrid", "method": {"name": "small strains in a hybrid, starting from the crystal as relaxed in PBE0", "program": "dft", "run_in": "PBE0", "as_run": ["The DFT code strained the relaxed crystal in PBE0. Its stresses are corrected for a coarse k-mesh by runs of r²SCAN."], "by_quantity": ["bulk modulus: PBE0, Hill's mean"], "in_general": "The crystal is strained slightly along each independent direction, in the hybrid that relaxed it and its own magnetic order. Each cell's atoms are relaxed on a coarse k-mesh, and r²SCAN's change of stress on a fine one corrects for that, except in a magnetic or correlated insulator, or where a strain nearly closes r²SCAN's gap. The moduli are Hill's means at 0 K. The DFT code relaxes the crystal and each strained cell's atoms, and gives the stresses. Our own scripts combine them and fit the constants."}, "notes": ["The DFT code strained the relaxed crystal in PBE0. Its stresses are corrected for a coarse k-mesh by runs of r²SCAN."], "structure": {"cell": {"a": 4.695, "b": 5.747, "c": 4.908, "beta": 90.8}, "sites": [["Zn", "2e", 0, 0.1835, 0.25], ["W", "2f", 0.5, 0.6822, 0.25], ["O", "4g", 0.2456, 0.1269, 0.5979], ["O", "4g", 0.2857, 0.3947, 0.0622]], "relaxed_in": "PBE0", "starting_structure": "a measured one from the Crystallography Open Database"}, "values": {"bulk_modulus_in_GPa": 150, "shear_modulus_in_GPa": 49, "Young's_modulus_in_GPa": 133}, "notes_on_the_results": {"notes": ["Elastic constants in GPa (atoms relaxed under strains of about 1%, x along a and y in the plane of a and b): C₁₁ = 237, C₁₂ = 96.9, C₁₃ = 122, C₂₂ = 191, C₂₃ = 116, C₃₃ = 298, C₄₄ = 63.7, C₅₅ = 70.0, C₆₆ = 17.5, C₁₅ = 16.3, C₂₅ = 18.3, C₃₅ = 6.9, C₄₆ = 0.5.", "A polycrystal, by Hill's mean: bulk modulus 150 GPa, shear modulus 49.0 GPa, Young's modulus 133 GPa, Poisson's ratio 0.35.", "Held at the hybrid's lattice and not its own, and with its atoms relaxed, r²SCAN gives a bulk modulus of 152 GPa and a shear modulus of 52.0 GPa."]}, "run_times": {"this_calculation": ["r²SCAN relaxation in a fixed cell for the elastic constants, 9 runs (12 atoms, 150 k-points): from 15 s (6 steps) to 40 s (8 steps) on 16 vCPUs, summing to 3.8 min.", "PBE0 relaxation in a fixed cell for the elastic constants, 8 runs (12 atoms, 36 k-points): from 49 s (4 steps) to 4.4 min (7 steps) on 16 vCPUs (AMD EPYC), summing to 17 min.", "r²SCAN single point for the elastic constants, 16 runs (12 atoms): from 3 s (36 k-points) to 22 s (150 k-points) on 4 vCPUs, summing to 2.2 min.", "Together these used 5.8 vCPU-hours."]}}